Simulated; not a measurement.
{"formula": "YRhPd2B", "space_group": "P4/mmm", "property": "plasma frequency and Fermi velocity", "method": {"name": "r²SCAN", "program": "The DFT code and BoltzTraP2 26.3.1", "known_error": "In our tests on 28 metals, its plasma frequencies missed the measured ones by 13% in the median and were mostly too high, most of all in the magnets Fe and FeSn, at 1.7 and 2.6 times the measured."}, "notes": ["BoltzTraP2 interpolated the bands from 252 irreducible k-points. The sums over the Fermi surface are at 300 K, without spin–orbit coupling. The plasma frequency is Drude's, unscreened. All electrons are taken to have one mean free path λ, which isn't calculated. Correlations that make electrons heavier are left out."], "values": {"plasma_frequency_eV": 3.78, "rms_fermi_velocity_1e5_m_per_s": 3.28, "resistivity_times_mean_free_path_1e-16_ohm_m2": 14.0, "lowest_plasma_frequency_eV": 3.65, "highest_plasma_frequency_eV": 4.01, "resistivity_times_mean_free_path_along_best_axis_1e-16_ohm_m2": 12.0, "resistivity_times_mean_free_path_along_worst_axis_1e-16_ohm_m2": 15.3}, "structure": {"cell": {"a": 4.3, "c": 4.14}, "sites": [["Y", "1a", 0, 0, 0], ["Rh", "1c", 0.5, 0.5, 0], ["Pd", "2e", 0, 0.5, 0.5], ["B", "1d", 0.5, 0.5, 0.5]], "relaxed_in": "r²SCAN", "starting_structure": "a calculated one from the Alexandria database"}, "ground_state": {"method": "r²SCAN", "program": "dft", "energy_above_hull_meV_per_atom": 96, "magnetic_order": "none"}, "notes_on_the_results": {"notes": ["The plasma frequency is 3.65 eV in the ab plane and 4.01 along c, with a root mean square of 3.78. On their own k-mesh, these sums have 0.78 states per eV and atom at the Fermi level.", "The resistivity times λ is 15.3 × 10⁻¹⁶ Ω m² in the ab plane and 12.0 along c, with a harmonic mean of 14.0."]}, "run_times": {"this_property": ["r²SCAN single point with band energies, 3 runs (5 atoms, 588 k-points): from 12 s (bands at 105 k-points) to 25 s (bands at 320 k-points) on 4 vCPUs (Intel Xeon), summing to 55 s.", "BoltzTraP2, band interpolation and Boltzmann transport, 2 runs (5 atoms, 3 bands): 4 s (105 irreducible k-points) and 5 s (252 irreducible k-points) on 4 vCPUs (Intel Xeon).", "Together these used 4.3 vCPU-minutes."]}}